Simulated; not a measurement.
{"formula": "TlCrO3", "space_group": "Pnma", "property": "dielectric response", "method": {"name": "r²SCAN+U (U = 1 eV on Cr) finite displacements for the vibrations and the Born charges, by forces and Berry phases, and HSE06 perturbation theory for the electronic permittivity, at 0 K, in its magnetic order", "program": "dft", "known_error": "In our tests of this method on magnetic insulators in which HSE06 gave a value, most of them with a U, the electronic permittivity was typically 5% from the measured one (12 crystals, whose mean errors reached 10%), and the static one typically 7% (15, many measured at room temperature, whose mean errors reached 21%)."}, "notes": ["Perturbation theory here doesn't take r²SCAN with spin, so the electronic permittivity is HSE06's, on the same structure.", "The indices and the reflectance, at normal incidence, hold well below the gap and above the vibrations, and the polarisability is by Clausius and Mossotti's relation. A single permittivity is a mean over directions, and the single index and the reflectance follow from the mean electronic permittivity. The principal indices are listed lowest first, and the birefringence is their spread.", "Tensors have x along a and y in the plane of a and b, and a Born tensor is that of the atom at its site's listed position, with a row for each direction of the field. An element's sites are numbered in the structure's order.", "The listed frequencies are harmonic, at Γ and transverse, with each degenerate set given once. Stability away from Γ wasn't calculated.", "The values leave out spin–orbit coupling.", "The remaining notes are on the crystal's structure and ground state.", "In our tests on oxides, the gap in r²SCAN with a U missed measured ones by 0.5 eV on average, and was about as often too wide as too narrow.", "r²SCAN+U can choose the wrong magnetic order, or give one to a crystal that really has none."], "caution": "Some of these results are doubtful; see the notes after them.", "structure": {"cell": {"a": 5.43, "b": 7.675, "c": 5.323}, "sites": [["Tl", "4c", 0.0477, 0.25, 0.4853], ["Cr", "4a", 0, 0, 0], ["O", "4c", 0.4525, 0.25, 0.6068], ["O", "8d", 0.2014, 0.5571, 0.699]], "relaxed_in": "r²SCAN+U (U = 1 eV on Cr)", "starting_structure": "a calculated one from the Materials Project"}, "values": {"static_permittivity": 22.2, "electronic_permittivity": 6.18, "ionic_permittivity": 16.0, "refractive_index": 2.49, "principal_refractive_indices": [2.444, 2.498, 2.513], "birefringence": 0.069, "reflectance_below_the_gap": 0.182, "electronic_polarisability_Å3_per_formula_unit": 8.38, "static_permittivity_tensor": [[18.2, 0, 0], [0, 30.7, 0], [0, 0, 17.8]], "electronic_permittivity_tensor": [[6.24, 0, 0], [0, 5.97, 0], [0, 0, 6.32]], "born_charges_e": [{"site": "Tl", "mean": 3.92, "tensor": [[3.95, 0, -0.28], [0, 3.84, 0], [0.22, 0, 3.98]]}, {"site": "Cr", "mean": 3.38, "tensor": [[3.54, -0.46, 0.36], [-0.23, 3.4, 0.39], [0.09, -0.03, 3.19]]}, {"site": "O1", "mean": -2.41, "tensor": [[-1.97, 0, -0.36], [0, -3.12, 0], [-0.3, 0, -2.14]]}, {"site": "O2", "mean": -2.45, "tensor": [[-2.76, 0.01, 0.66], [0.05, -2.06, -0.12], [0.51, -0.17, -2.51]]}], "infrared_active_frequencies_cm-1": [96, 103, 108, 173, 181, 184, 244, 302, 305, 309, 318, 339, 348, 352, 386, 422, 424, 468, 468, 483, 494, 510, 525, 532, 555], "permittivity_that_each_adds": [0.58, 0.12, 5.6, 1.89, 0.46, 1.2, 0.01, 0.68, 0.2, 0.04, 0.2, 0.0, 0.01, 0.0, 1.21, 1.27, 0.25, 0.47, 0.71, 0.27, 0.17, 0.05, 0.01, 0.47, 0.16], "other_optical_frequencies_cm-1": [71, 84, 92, 93, 113, 116, 132, 167, 184, 192, 238, 262, 262, 268, 305, 350, 378, 379, 423, 425, 461, 470, 477, 481, 506, 512, 533, 541, 558, 582, 642, 645], "highest_polar_longitudinal_frequency_cm-1": 662}, "ground_state": {"method": "r²SCAN+U", "program": "dft", "energy_above_hull_meV_per_atom": 50, "magnetic_order": "antiferromagnetic"}, "notes_on_the_results": {"notes": ["Of the 16.0 that the ions add to the mean permittivity, 5.60 comes from the vibration at 108 cm⁻¹ (kinetic energy 60% O, 23% Cr and 16% Tl) and 1.89 from that at 173 cm⁻¹ (36% Cr, 33% O and 31% Tl). The lowest vibration that adds 0.1 or more is at 96 cm⁻¹ (87% Tl), and adds 0.58. The polar vibrations' mean frequency, weighted by what each adds and taken over inverse squares, is 151 cm⁻¹.", "The lowest optical vibration's kinetic energy is 94% Tl, and the highest one's 100% O.", "Where the gap without exact exchange is narrow or closed, as it is here, HSE06's electronic permittivity can be far off.", "The structure's symmetry forbids piezoelectricity.", "For comparison, the crystal was relaxed again and calculated wholly in PBEsol, with a U of 2.8 eV on Cr. Its volume there is 0.5% smaller. Its gap on the k-mesh is then 0.37 eV. That gives a mean electronic permittivity of 8.43 and a static one of 24.4, with the lowest vibration at 69 cm⁻¹. That relaxation, and any run in PBEsol with phonons or Berry phases, count in this record's times, but not in its values."]}, "run_times": {"this_property": ["r²SCAN+U finite-difference Γ-point phonons with their ground state (20 atoms, 200 k-points, spin-polarised): 26 min on 16 vCPUs (Intel Xeon).", "r²SCAN+U single point with Berry-phase polarisation, 18 runs (20 atoms, 245 k-points, spin-polarised): 41 s to 3.4 min each on 16 vCPUs (Intel Xeon), summing to 26 min.", "HSE06 single point (20 atoms, 36 k-points, spin-polarised): 82 s on 16 vCPUs (Intel Xeon).", "HSE06 DFPT permittivity and Born charges with their ground state (20 atoms, 36 k-points, further k-points of its own for the field's response, spin-polarised): 35 min on 32 vCPUs (Intel Xeon).", "PBEsol+U single point, 12 runs (20 atoms, spin-polarised): from 9 s (24 k-points, light settings) to 23 s (36 k-points) on 4 vCPUs (Intel Xeon), summing to 3.2 min.", "PBEsol+U single point, 2 runs (20 atoms, spin-polarised): 22 s (192 k-points) and 22 s (200 k-points) on 16 vCPUs (Intel Xeon).", "PBEsol+U search for the lowest filling of the orbitals, 2 runs (20 atoms, 18 k-points, spin-polarised, light settings): 14 s each on 4 vCPUs (Intel Xeon).", "PBEsol+U relaxation (20 atoms, 90 k-points, spin-polarised, 5 steps): 18 s on 16 vCPUs (Intel Xeon).", "PBEsol+U single point with band energies, 3 runs (20 atoms, 200 k-points, spin-polarised): from 23 s (bands at 9 k-points) to 39 s (bands at 187 k-points) on 16 vCPUs (Intel Xeon), summing to 87 s.", "PBEsol+U DFPT Γ-point phonons, permittivity and Born charges with their ground state (20 atoms, 200 k-points, further k-points of its own for the field's response, spin-polarised): 7.2 min on 16 vCPUs (Intel Xeon).", "Together these used 36 vCPU-hours."]}}